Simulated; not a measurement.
{"formula": "Mg3BiSb", "space_group": "P3m1", "property": "phonon spectrum", "method": {"name": "harmonic phonons by finite displacements in r²SCAN+rVV10", "program": "The DFT code for the forces and phonopy 4.13 for the interpolation, with our own scripts for the force constants and sums", "known_error": "In our tests of r²SCAN on insulators without moments, the highest optical frequency at Γ, without any longitudinal shift, was typically 1.3% from the measured one (91 crystals) and the entropy at 298 K 1.2% (62), with nine in ten within about 6 and 4%, but one soft polar mode was 30% too low."}, "notes": ["The force constants are from frozen waves at 4 distinct wavevectors, on a superlattice that is at least 9 Å across.", "The LO–TO splitting is from Born charges and ε∞ found by perturbation theory with r²SCAN.", "The optical frequencies at Γ are without the shift of the longitudinal modes.", "On a superlattice under 10 Å across the displacements may be off by 5% or more, since it has few of the long waves on which they rest.", "The sums over the modes are given whether or not the crystal survives to each temperature, and leave out anharmonicity and thermal expansion.", "An instability between the calculated wavevectors could be missed, as could a weak one to a uniform strain.", "The Debye temperature is that of a Debye spectrum with the same mean frequency, and can lie far from the usual one, which rests on the sound waves.", "The dispersion's lines are in the reciprocal axes of the conventional cell, and run from Γ up to the wave that doubles the primitive cell. A point with * is interpolated, which is least sure for the lowest branches, and can make a real mode imaginary. At ζ = 0 the longitudinal modes have their shift for that direction. On a superlattice under 10 Å across, a low mode with * can be off by half or more, as one was in our test of HfVGe.", "The vibrations are calculated without spin–orbit coupling, which can shift them with such heavy atoms.", "The remaining notes are on the crystal's structure and ground state.", "The ground state's two gaps alone don't show whether spin–orbit coupling has inverted the bands.", "Without spin–orbit coupling, the gap in r²SCAN+rVV10 of a compound of Pb, Bi or Po can be far wider than the real one, as it is in PbTe and Bi₂Te₃.", "With spin–orbit coupling a gap in r²SCAN+rVV10 is usually too narrow, unless the bands are inverted, so it needn't be nearer the real one than the gap without."], "structure": {"cell": {"a": 4.599, "c": 7.295}, "sites": [["Mg", "1a", 0, 0, 0], ["Mg", "1b", "1/3", "2/3", 0.2624], ["Mg", "1c", "2/3", "1/3", 0.6403], ["Bi", "1a", 0, 0, 0.412], ["Sb", "1b", "1/3", "2/3", 0.8627]], "relaxed_in": "r²SCAN+rVV10", "starting_structure": "a calculated one from the Materials Project"}, "values": {"has_imaginary_modes": false, "highest_frequency_cm-1": 294, "optical_frequencies_at_gamma_cm-1": [68, 68, 104, 124, 124, 142, 216, 216, 218, 238, 238, 249], "highest_longitudinal_frequency_at_gamma_cm-1": 250, "frequencies_at_zone_boundary_cm-1": {"M": [24, 60, 61, 65, 92, 104, 117, 134, 151, 189, 203, 208, 241, 260, 268], "L": [28, 47, 61, 76, 90, 111, 119, 120, 150, 189, 195, 209, 238, 254, 294], "A": [32, 32, 50, 50, 69, 93, 134, 134, 194, 216, 216, 229, 239, 239, 244]}, "dispersion_cm-1": {"(ζ, 0, 0)": {"ζ = 0": [0, 0, 0, 68, 68, 104, 124, 142, 157, 216, 218, 237, 238, 249, 250], "ζ = 1/8*": [14, 21, 37, 68, 73, 102, 124, 141, 156, 212, 214, 229, 238, 250, 256], "ζ = 1/4*": [22, 40, 61, 67, 86, 99, 126, 135, 154, 201, 212, 214, 239, 255, 261], "ζ = 3/8*": [24, 54, 62, 67, 93, 101, 123, 131, 152, 192, 205, 209, 240, 259, 266], "ζ = 1/2": [24, 60, 61, 65, 92, 104, 117, 134, 151, 189, 203, 208, 241, 260, 268]}, "(ζ, ζ, 0)": {"ζ = 0": [0, 0, 0, 68, 68, 104, 124, 142, 157, 216, 218, 237, 238, 249, 250], "ζ = 1/6*": [30, 44, 61, 73, 87, 98, 119, 140, 152, 197, 209, 216, 241, 255, 261], "ζ = 1/4*": [41, 55, 62, 82, 94, 98, 113, 137, 149, 188, 195, 224, 246, 254, 260], "ζ = 1/3*": [47, 59, 60, 92, 96, 96, 108, 141, 142, 185, 191, 231, 250, 251, 255], "ζ = 1/2": [24, 60, 61, 65, 92, 104, 117, 134, 151, 189, 203, 208, 241, 260, 268]}, "(0, 0, ζ)": {"ζ = 0": [0, 0, 0, 68, 68, 104, 124, 124, 202, 216, 216, 219, 238, 238, 250], "ζ = 1/8*": [10, 10, 23, 66, 66, 103, 126, 126, 200, 216, 216, 220, 238, 238, 250], "ζ = 1/4*": [20, 20, 44, 60, 60, 101, 129, 129, 197, 216, 216, 224, 239, 239, 248], "ζ = 3/8*": [28, 28, 54, 54, 61, 96, 133, 133, 195, 216, 216, 228, 239, 239, 246], "ζ = 1/2": [32, 32, 50, 50, 69, 93, 134, 134, 194, 216, 216, 229, 239, 239, 244]}}, "density_of_states": {"bin_width_cm-1": 20, "percent_of_modes": [0, 6, 11, 9, 10, 7, 9, 7, 1, 8, 10, 5, 10, 5, 1]}, "mean_frequency_cm-1": 146, "mean_frequency_by_element_cm-1": {"Mg": 188, "Bi": 69, "Sb": 97}, "debye_temperature_of_the_mean_frequency_K": 280, "widest_gap_cm-1": 0, "zero_point_energy_meV_per_atom": 27.1, "vibrational_free_energy_meV_per_atom": {"50 K": 26, "100 K": 20, "200 K": -4, "298 K": -39, "600 K": -190, "1000 K": -450}, "vibrational_entropy_J_per_K_mol_atoms": {"50 K": 6.4, "100 K": 15.7, "200 K": 29.6, "298 K": 38.9, "600 K": 55.8, "1000 K": 68.5}, "isochoric_heat_capacity_J_per_K_mol_atoms": {"50 K": 9.6, "100 K": 17.2, "200 K": 22.3, "298 K": 23.7, "600 K": 24.6, "1000 K": 24.8}, "isochoric_specific_heat_at_298_K_J_per_g_K": 0.294, "mean_on_site_force_constant_N_per_m": {"Mg": 56, "Bi": 84, "Sb": 86}, "rms_displacement_along_one_axis_at_298_K_Å": {"Mg": 0.143, "Bi": 0.128, "Sb": 0.121}, "rms_displacement_along_one_axis_at_0_K_Å": {"Mg": 0.067, "Bi": 0.039, "Sb": 0.043}, "rms_displacement_by_axis_at_298_K_Å": {"Mg": {"c": 0.136, "perpendicular to c": 0.146}, "Bi": {"c": 0.11, "perpendicular to c": 0.136}, "Sb": {"c": 0.108, "perpendicular to c": 0.127}}}, "ground_state": {"method": "r²SCAN+rVV10", "program": "dft", "energy_above_hull_meV_per_atom": 6, "magnetic_order": "none"}, "notes_on_the_results": {"notes": ["The zone's boundary is listed only where a wave doubles the cell. The softest mode there has 68% of its kinetic energy on Bi, 18% on Sb and 14% on Mg, and moves the atoms mostly perpendicular to c.", "The spectrum has no gap wider than 6 cm⁻¹."]}, "run_times": {"this_property": ["r²SCAN+rVV10 single point (5 atoms, 576 k-points): 15 s on 4 vCPUs (AMD EPYC).", "r²SCAN+rVV10 single point, 35 runs: from 10 s (5 atoms, 576 k-points) to 25 s (10 atoms, 288 k-points) on 16 vCPUs (AMD EPYC), summing to 11 min.", "r²SCAN DFPT permittivity and Born charges with their ground state (5 atoms, 240 k-points, further k-points of its own for the field's response): 1.7 min on 4 vCPUs (Intel Xeon 6975P-C).", "phonopy, phonon spectrum and thermal properties from given force constants (5 atoms): 1 s on 4 vCPUs (AMD EPYC).", "phonopy, phonon density of states from given force constants (5 atoms): 1 s on 4 vCPUs (AMD EPYC).", "phonopy, phonon dispersion from given force constants (5 atoms): 1 s on 4 vCPUs (AMD EPYC).", "Together these used 3.1 vCPU-hours."]}}